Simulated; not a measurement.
{"film": "amorphous Ga–Zn oxide (Ga:Zn = 1:1)", "defect": "one added Cl", "series": "Added Cl atoms in amorphous Ga–Zn oxide (Ga:Zn = 1:1), from site to site", "method": "Plane-wave PAW DFT in our DFT code, at the one k-point (¼, ¼, ¼) and at the film's own fixed lattice. r²SCAN found the structures, with the middle of a smooth cutoff at 330 eV in the searches and then at 540 eV. HSE06, DD-PBE0 and HISS are single points at those structures, at 510 eV. DD-PBE0 has 1/ε∞ = 0.306 of exact exchange, by the film's calculated ε∞, and HISS is a double range-separated hybrid. An even number of electrons was relaxed without spin, and then tested for a lower magnetic state in r²SCAN, but not in the hybrids. \"HSE06, relaxed\" is no single point, but has each structure converged again in HSE06. At each charge DFT relaxed starting structures about the site. Where a first round of those gave a form of the wanted sort, with an even number of electrons, a learned potential proposed more. The lowest form of that sort was taken, which needn't be the lowest in the cell. Where hops were searched, it then settled, step by step, into any lower minimum that it reaches with its charge kept, either over less than 0.2 eV or, if that minimum is no hop away, by a way no higher than its lowest hop. The film wasn't annealed about it. Only the ion Cl⁻ was searched, between the film's atoms or in the place of an O that it pushes out. The first starts lay within about 3.5 Å of the chosen O, and were followed wherever they relaxed to. A formation energy has the Fermi level at the same method's conduction edge, counts Cl from ½Cl₂ at rest, and has Kumagai and Oba's correction for a charge's images. The edges are from a 2×2×2 mesh through Γ. Electrons that spread over more than a quarter of the atoms are the band's, and give no value. Atoms' charges and spins, lengths and harmonic wavenumbers are r²SCAN's, the last with all but the defect's own atoms held. A free energy adds the ideal gases, those atoms' modes and an O₂'s spin states, less the chosen O's three modes for each O of the film that those atoms include or replace, and no other change in the film's vibrations or edges. To see whether the glass itself had relaxed, each of r²SCAN's forms was undone and relaxed, which can miss a gain. A form one hop away wasn't, and may include one. It's the end of a hop that was recorded, and others may end lower. In, Ga and Zn count as bonded to O, F or N within 2.65, 2.35 and 2.5 Å, and to Cl within 0.35 more. Two anions are bonded within 2.1 Å, or 2.3 with Cl. A metal's count of O leaves out an added O₂. Its bond to O is broken or made if it passes that length by 0.15 Å on both sides. Coordinates are in Å from the middle of the defect's anions, or from the O that has most of a lone hole, as are a form's distances to the chosen site and to other forms. The film's change leaves out any atom that is added or taken out, with its bonds.", "film's_making": "The film is modelled by 8 cubic, periodic and stoichiometric cells of 162 atoms, with no surface and no hydrogen of their own. A learned potential cooled each from a melt, at 10 K/ps from 1,900 to 700 K, at no pressure. r²SCAN relaxed the cells to zero pressure, though a cube keeps a shear stress of about 1 GPa, and aged them: it put a vacancy (neutral, and +2) or a proton at each O, or a hydride beside each metal atom, relaxed, undid that and relaxed again, and kept any form that was over 0.04 eV lower with no O–O or metal–metal bond. A wider search can still find lower ones. A sputtered or ALD film isn't made so, and its structure may differ.", "known_errors": "At 30 sites of ten such defects in three compositions, r²SCAN's search was repeated with up to twice the starts and other random shakes. Of their 55 forms, 51 kept their energy within 0.05 eV. The other four differed by 0.3 to 0.5 eV (20 to 35% of r²SCAN's mean gap), two each way, so a search can miss a lower form. In cells four times as large, relaxed again in r²SCAN at the lower cutoff and with no new search, 55 formation energies moved by 0.13 eV, and 39 levels by 0.12 (root mean squares; both about 9% of that gap). Those of charged added O, of two holes and of two trapped electrons moved by up to 0.5. At the same structures, 16 r²SCAN levels differed in VASP by 0.04 eV, and 47 formation energies by 0.08 (root mean squares; 3 and 6% of that gap).", "lab_check": "No energy or level of this defect in an amorphous film was compared with a measurement, so those and their trends with composition are unchecked. In crystals, the enthalpies of making ZnCl₂, GaCl₃ and InCl₃ from their metals' oxides and Cl₂, with O₂ given off, were compared with measured ones, at 298 K and with r²SCAN's harmonic modes. HSE06's were 0.06 eV off for each Cl (a root mean square; 25% of these small enthalpies), within our bar of 0.2 eV, r²SCAN's 28%, DD-PBE0's 24% and HISS's 9%. HSE06's changes between metals were off by 12% of the measured changes, within our bar of 50%. None has dispersion, which would lower these open crystals, so errors may cancel there. HSE06's gap of amorphous InGaZnO₄ is 21% under measured ones, and DD-PBE0's and HISS's are 8 to 9% over.", "cell": {"atoms": "Ga36 Zn36 O90", "side_Å": 12.69, "film's_density_g/cm³": 5.17}, "site": "cell 7, site 116, an O that was chosen at random, apart from its cell's others", "cell's_gap_eV": {"r²SCAN": 1.85, "HSE06": 3.09, "DD-PBE0": 4.35, "HISS": 3.98, "HSE06, relaxed": 3.12}, "calculated_static_permittivity_in_the_correction": 10.8, "charges": [{"charge": "−1", "starting_structures": "45", "it_is": "a chloride ion", "its_anions": [{"atom": "Cl", "its_metals_(and_how_many_O_each_has)": "Zn at 2.32 Å (4 O), Ga at 2.63 Å (5 O)", "Bader_charge_e": -0.69}], "from_the_chosen_site_Å": 2.7, "film's_change": {"furthest_move": "O by 0.83 Å", "move_over_0.5_Å": "1 O"}, "atoms_within_3.5_Å_xyz": "Cl 0.00 0.00 0.00; Zn 2.23 0.54 -0.35; Ga -0.83 -1.99 1.50; O 0.36 -1.13 2.70; O -1.99 -2.17 0.06; O 1.24 2.26 -1.57; Ga -3.17 -0.81 -0.34; O -3.16 0.74 0.69; O 3.15 -0.78 0.80; O -0.89 1.06 -3.06; Zn 1.14 1.00 -3.05; Zn 2.11 -1.65 2.11; Ga -0.07 0.49 3.43", "its_own_atoms'_wavenumbers_cm⁻¹": [245, 182, 85], "formation_energy_eV": {"r²SCAN": -1.42, "HSE06": -1.34, "DD-PBE0": -1.94, "HISS": -1.87, "HSE06, relaxed": -1.36}, "of_which_the_images'_correction_in_r²SCAN_eV": 0.16, "to_add_for_a_free_energy_eV": {"against": "1 bar of Cl₂", "100 °C": 0.32}}], "note_on_the_runs": "A run of rough relaxations has up to four, with the time of all and the steps of the longest.", "run_times": ["rough r²SCAN relaxations of a search, in our DFT code, 13 runs (162 to 163 atoms): 227 to 1,136 s each on 4 vCPUs (AMD EPYC, Intel Xeon).", "relaxations with a learned potential, and not DFT (163 atoms): 3 s on one shared H100.", "r²SCAN relaxation and single point, in our DFT code (163 atoms): 188 s on 8 vCPUs (Intel Xeon).", "single points in HSE06, DD-PBE0, HISS, with the search for lower states, in our DFT code (163 atoms): 37 s on one H100.", "HSE06 relaxation and single point, in our DFT code (163 atoms): 20 s on one H100.", "r²SCAN force constants by finite differences, in our DFT code, 2 runs (162 to 163 atoms): 176 to 374 s each on 8 vCPUs (AMD EPYC, Intel Xeon).", "the molecule Cl₂ in each method, with its modes, in our DFT code (2 atoms): 325 s on 8 vCPUs (Intel Xeon).", "rough r²SCAN relaxations of a search, in our DFT code (162 atoms): 8 s on one H200.", "r²SCAN relaxation and single point, in our DFT code (162 atoms): 11 s on one H200.", "single points in HSE06, DD-PBE0, HISS, with the search for lower states, in our DFT code (162 atoms): 34 s on one H200.", "HSE06 relaxation and single point, in our DFT code (162 atoms): 17 s on one H200.", "single points in r²SCAN, HSE06, DD-PBE0, HISS, with the search for lower states, in our DFT code (162 atoms): 113 s on one H200.", "single points in HSE06, with the search for lower states, in our DFT code (162 atoms): 30 s on one H200."]}